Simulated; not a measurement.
{"formula": "AgFeO2", "space_group": "R-3m", "property": "relaxed structure and formation energy", "method": {"name": "r²SCAN+U (U = 2.5 eV on Fe)", "program": "dft", "known_error": "On oxides and halides with a U in our tests, it missed measured formation enthalpies by 0.03 eV per atom and volumes by 1% on average. Its competing phases and elements may have used any of our builds. Put on one zero, their energies agreed within 0.13 meV per atom in nine of ten, but about one magnetic run in fifty ended in another state."}, "notes": ["A learned potential took the relaxation's first steps, and DFT finished it. No distortion of lower symmetry was looked for, except any that an order of spins or orbitals brings, so the crystal may be unstable against one.", "The hull is built from a list of measured and predicted phases of these elements, in the same method. Most of those were relaxed by a learned potential and then loosely by DFT, which in a few left the potential's cell as it was.", "The energies of the metals with a U, and of O₂, F₂ and Cl₂, each have a shift that is fitted to measured formation enthalpies.", "The formation energy is relative to fcc Ag, Fe's fitted energy and O₂'s fitted energy.", "Its gap is called direct or indirect in the zone of the magnetic cell, which is 4 times as large as the crystal's primitive cell and folds its bands.", "In our tests on oxides, the gap in r²SCAN with a U missed measured ones by 0.5 eV on average, and was about as often too wide as too narrow.", "r²SCAN+U can choose the wrong magnetic order, or give one to a crystal that really has none."], "caution": "Some of these results are doubtful; see the notes after them.", "structure": {"cell": {"a": 3.043, "c": 18.672}, "sites": [["Ag", "3a", 0, 0, 0], ["Fe", "3b", 0, 0, 0.5], ["O", "6c", 0, 0, 0.1118]], "relaxed_in": "r²SCAN+U (U = 2.5 eV on Fe)", "before_relaxation": {"source": "a measured one from the Crystallography Open Database", "space_group": "R-3m", "cell": {"a": 3.039, "c": 18.59}, "sites": [["Ag", "3a", 0, 0, 0], ["Fe", "3b", 0, 0, 0.5], ["O", "6c", 0, 0, 0.1112]]}}, "values": {"formation_energy_eV_per_atom": -1.169, "energy_above_hull_meV_per_atom": 0, "band_gap_eV": 1.57, "gap_is_direct": false, "least_direct_gap_eV": 1.84, "density_g_per_cm3": 6.51, "volume_Å3_per_atom": 12.48, "magnetic_order": "antiferromagnetic", "kind_of_order_is_decided_in_this_method": true, "net_moment_μB_per_formula_unit": 0.0, "dimensions_of_bonding": 3, "is_polar": false, "nearest_neighbours_Å": {"Fe–O": 2.03, "Ag–O": 2.09}, "neighbours": {"Ag": "2 O at 2.09 Å (180° apart) and 6 Ag at 3.04 Å", "Fe": "6 O at 2.03 Å [FeO₆ octahedron, angles 83 to 97°]", "O": "3 Fe at 2.03 Å and 1 Ag at 2.09 Å"}, "shortest_distances_of_other_pairs_Å": {"Fe–Fe": 3.04, "Ag–Fe": 3.57}, "lowest_mixture_of_other_formulas": [{"formula": "Fe2O3", "space_group": "R-3c", "share_of_atoms": 0.625, "formation_energy_eV_per_atom": -1.703, "structure_is_from": "the Materials Project"}, {"formula": "Ag2O", "space_group": "Pn-3m", "share_of_atoms": 0.375, "formation_energy_eV_per_atom": -0.197, "structure_is_from": "the Materials Project"}], "energy_above_that_mixture_meV_per_atom": -30}, "measured": ["Measured at an unlisted temperature: a = 3.039 Å and c = 18.590 Å (Shannon et al., Inorganic Chemistry, 1971; COD 4331398). The relaxed volume is 0.7% larger. In the measured cell, the relaxed fractional coordinates put every atom within 0.02 Å of its measured place.", "The measured magnetic order is antiferromagnetic, an incommensurate elliptical cycloid, by neutron diffraction, at low temperature (Terada, Hamon, 2013).", "The measured Néel temperature is 15 K, by neutron diffraction (Terada, Hamon, 2013).", "The measured Weiss temperature is −139 K, from the magnetic susceptibility, on a polycrystal (Sobolev et al., arXiv:1612.08926, 2016).", "The measured hyperfine field of its Fe atoms is 48.5 T, varying from 47.6 to 49.9 T along the cycloid, at 4.6 K, by Mössbauer spectroscopy, on a powder (Sobolev et al., arXiv:1612.08926, 2016).", "The measured isomer shift of its Fe atoms is 0.37 mm/s, against α-iron at room temperature, at 300 K, by Mössbauer spectroscopy, on a powder (Sobolev et al., arXiv:1612.08926, 2016).", "The measured quadrupole splitting of its Fe atoms is 0.66 mm/s, at 300 K, by Mössbauer spectroscopy, on a powder (Sobolev et al., arXiv:1612.08926, 2016).", "A real order can be non-collinear, or repeat over a longer distance than any of the few arrangements that are calculated.", "Measured: density 6.39 g/cm³ (delafossite, single crystal, Berman balance in toluene).", "Measured: optical gap 1.82 eV (3-layer polytype, powder, diffuse reflectance).", "Measured: volume 12.39 Å³/atom (diffraction)."], "notes_on_the_results": {"notes": ["Through its 6 O, Fe shares edges with 6 Fe. That count leaves out Ag.", "Another structure of this formula, a measured one (COD 2105341) in space group P6_3/mmc, is level with the crystal, and has nearly the same volume.", "In its magnetic order, a distortion strains the crystal by up to 0.2%, which is averaged out in the structure that is given.", "Occupations of the d shells' natural orbitals, out of 1 for each spin, with U = 2.5 eV on Fe: Fe, majority 1.00 × 3, 0.99 × 2 and minority 0.28, 0.27, 0.08 × 2, 0.07."]}, "run_times": {"relaxation_and_ground_state": ["r²SCAN+U single point, 17 runs (spin-polarised): from 4 s (4 atoms, 256 k-points, light settings) to 99 s (16 atoms, 256 k-points) on 4 vCPUs, summing to 4.7 min.", "r²SCAN+U single point (8 atoms, 512 k-points, spin-polarised): 7 s on 16 vCPUs (AMD EPYC).", "r²SCAN+U relaxation, 4 runs (spin-polarised): from 6 s (4 atoms, 256 k-points, 6 steps) to 76 s (16 atoms, 48 k-points, 5 steps) on 4 vCPUs, summing to 2.8 min.", "r²SCAN+U relaxation (8 atoms, 96 k-points, spin-polarised, 5 steps): 7 s on 16 vCPUs (AMD EPYC).", "r²SCAN+U search for the lowest filling of the orbitals (4 atoms, 50 k-points, spin-polarised, light settings): 72 s on 4 vCPUs (AMD EPYC 7R43).", "r²SCAN+U single point (4 atoms, 256 k-points, light settings): 4 s on 4 vCPUs (AMD EPYC).", "r²SCAN+U single point with band energies (16 atoms, 256 k-points, bands at 115 k-points, spin-polarised): 41 s on 4 vCPUs (AMD EPYC 9R45).", "r²SCAN+U single point with band energies (16 atoms, 256 k-points, bands at 55 k-points, spin-polarised): 3 s on one H100 GPU.", "r²SCAN+U single point with band energies (16 atoms, 256 k-points, bands at 30 k-points, spin-polarised): 22 s on 16 vCPUs (Intel Xeon).", "Together these used 47 vCPU-minutes and 3 s of an H100."]}}